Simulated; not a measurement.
{"formula": "Zr4NbFe5", "space_group": "P4/mmm", "property": "magnetocrystalline anisotropy and orbital moments", "method": {"name": "r²SCAN with spin–orbit coupling, in the projected form, by second variation, summed by tetrahedra", "program": "dft", "known_error": "On 20 ferromagnetic metals in our tests, given their measured structures and orders, it had the measured easy direction for 16 and the anisotropy constant within a factor of two for 10, but another order can reverse its sign. r²SCAN has no unique form for spins that can tilt. On 60 random magnets with small cells, in the DFT code but with smearing, older PAW data and coarser k-meshes, the spin–orbit part in its multicollinear form, which we trust less, differed from the projected form's by a median of 21%, and had the other sign for 6. In the projected form, second variation came within 10% of self-consistent runs for 56 of the 58 of those that had both."}, "notes": ["In the calculated order, spins are parallel out to 2.93 Å, and opposed in half of the Fe1–Fe1 pairs at 3.15 Å and in half of the Fe2–Fe2 pairs at 3.15 Å. An element's sites are numbered as they come in the structure. The real crystal's pattern can be another.", "The anisotropy is for 0 K, and includes the dipolar energy. We haven't tested the orbital moments against measurements.", "The remaining notes are on the crystal's structure and ground state.", "r²SCAN puts the magnetic metals Cr, Fe and Co too low in energy beside many of their compounds, so one that has been made can seem unstable, most of all where that element is among its competing phases.", "r²SCAN can give a metal moments that are too large, or that the real one lacks, and can choose the wrong order."], "caution": "The crystal's structure or ground state is in some doubt; see the notes after the results.", "values": {"anisotropy_constant_MJ_per_m3": 0.16, "anisotropy_energy_meV_per_magnetic_atom": 0.031, "easy_axis": "b", "hard_axis": "a", "direction_is_clear_of_the_k_point_error": true, "orbital_moments_μB": {"spins along b": {"Fe1": 0.023, "Fe2": 0.032, "Fe3": 0.023}, "spins along c": {"Fe1": 0.022, "Fe2": 0.027, "Fe3": 0.023}}}, "structure": {"cell": {"a": 3.147, "c": 15.964}, "sites": [["Zr", "2g", 0, 0, 0.1982], ["Zr", "2g", 0, 0, 0.3993], ["Nb", "1a", 0, 0, 0], ["Fe", "1d", 0.5, 0.5, 0.5], ["Fe", "2h", 0.5, 0.5, 0.0916], ["Fe", "2h", 0.5, 0.5, 0.2975]], "relaxed_in": "r²SCAN", "starting_structure": "a guess, made by putting other elements into a known structure and scaling its cell"}, "ground_state": {"method": "r²SCAN", "program": "dft", "energy_above_hull_meV_per_atom": 138, "magnetic_order": "antiferromagnetic"}, "notes_on_the_results": {"notes": ["Spin–orbit coupling is added to the collinear state by second variation. In r²SCAN the spin moments within atomic spheres are Fe1 ±1.46, Fe2 ±1.69, Fe3 ±1.47 μB.", "The easiest direction is b. Spins along c cost 0.0314 meV per magnetic atom more, and along a, the hardest, 0.0478. The barrier between the first two is K = 0.159 MJ/m³, to within about 0.016 from the k-points and how they are summed. The order has less symmetry than the crystal, and this is for the domain whose spins are reversed by the shortest step along b and kept by that along a.", "In meV per magnetic atom, the energy along c less that along b is made of +0.046 from spin–orbit coupling in second variation with smearing, +0.004 from removing the smearing and −0.019 from the dipolar fields between the atoms (without a sample's shape). Half the change in each element's spin–orbit energy is Zr +0.044, Nb +0.018, Fe −0.013. That splits what two elements cause together equally between them, and would add up to the first part if second order were exact.", "Orbital moments are means over a site's atoms, projected on orthogonalised (Löwdin) atomic orbitals, in second variation, and positive where parallel to the atom's spin.", "The dipolar part is summed over the spin density of the run without spin–orbit coupling. It leaves out each atom's field on itself, taking an atom to be all the points that lie nearest to it. With touching spheres as the atoms, it would be −0.017 meV per magnetic atom, in place of −0.019.", "In its projected form, r²SCAN sees the spin density only along the direction that is being tested, so a tilt of the spins away from that direction has no exchange field.", "The finest k-mesh has 960 points. The directions' energies are summed on it by tetrahedra, which have no smearing but converge more slowly with the k-mesh. The density, the spin and orbital moments and the elements' shares have a Gaussian smearing of 0.1 eV. The PAW data and the cutoff, of 561 eV, are the defaults of the DFT code.", "The remaining notes are on the crystal's structure and ground state.", "In its magnetic order, a distortion strains the crystal by up to 1.0%, which is averaged out in the structure that is given."]}, "run_times": {"this_property": ["r²SCAN single point (20 atoms, 120 k-points, spin-polarised): 33 s on 8 vCPUs (Intel Xeon).", "NumPy and SciPy, dipolar sum over the spin density: 9 s on 8 vCPUs (Intel Xeon).", "r²SCAN single point with force-theorem magnetic anisotropy, continued from the converged state (20 atoms, 120 k-points, 960-point k-mesh for the non-self-consistent bands, spin-polarised): 7.2 min on 8 vCPUs (Intel Xeon).", "Together these used 63 vCPU-minutes."]}}